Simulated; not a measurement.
{"material": "amorphous SiO₂/largely crystalline HfO₂ with an oxide layer of 50% Mg and 50% Th", "family": "dipole layers between amorphous silica and largely crystalline hafnia", "design": {"dopant": "Th", "codopant": "Mg", "share": 50}, "added_cations_1e14_per_cm2": {"Mg": 3.63, "Th": 3.63}, "method": "Learned potentials made this structure. NEP89 quenched the two films, and PET-MAD relaxed them, and then, with every mass set to 25 u, melted the middle of the stack at 5000 K, held it at 3200 K for 4.5 ps, cooled it to 1400 K in 9 ps and then to 100 K, and relaxed it. r²SCAN at 500 eV (PAW, Γ point, dipole correction) then relaxed it for up to 12 steps, towards 0.12 eV/Å. Atoms tagged 0 stayed where the potentials put them, and those tagged 2 moved as one body. The undoped stacks' and crystalline oxides' values were calculated beforehand in the DFT code, with the same PAW files. A threshold shift is the vacuum step of a blank, which is the same stack with a layer of HfO₂, less this stack's.", "check_against_measurements": "This method missed its check: for six elements, differences between mean shifts were 0.32 V off, where 0.25 was allowed and predicting no change gives 0.44. That supports a large change's direction, and not its size. The other quantities are unchecked. No measured shift was compared for Th.", "limits": "There is no silicon channel, gate metal or fixed charge, and the layer was put at the interface by hand. The potentials have no explicit long-range electrostatics. PET-MAD's energies favour large dipoles more than r²SCAN's do, so it probably exaggerates differences between layers. The slab's free faces can set its gap. The melt's height is fixed by an assumed volume for each oxide, which the added thickness mostly repeats.", "note": "This is one small glass. Its step scatters from glass to glass by 0.6 to 1.2 V, depending on the layer, so only the mean of many is a prediction. A state's shares are as the DFT code divides it among the atoms, and another division would give other shares.", "zero_of_the_shifts": "The blank only adds HfO₂ to HfO₂, which should shift nothing, yet its vacuum step lies 0.26 ± 0.05 V from that of the stack with no layer, for an unknown cause. So the zero of these shifts is unsure by about that much, and those from the blank were mostly more negative than the measured ones.", "threshold_shift_of_all_cells_V": {"mean": -0.279, "standard_error": 0.066, "cells": 128, "mean_from_the_stack_with_no_layer": -0.014}, "r2SCAN": {"vacuum_step_hafnia_less_silica_eV": -1.357, "slab_gap_eV": 4.306, "highest_filled_state_shares": {"O": 0.95, "Si": 0.01, "Hf": 0.03, "Mg": 0.01, "Th": 0.01}, "lowest_empty_state_shares": {"O": 0.4, "Si": 0.0, "Hf": 0.6, "Mg": 0.0, "Th": 0.0}, "threshold_shift_V": 0.406, "largest_force_left_eV_per_angstrom": 0.085, "dopants": {"Mg": {"effective_coordination_number": 4.12, "oxygen_bond_angstrom": 2.051, "share_of_its_oxygens_on_Si": 0.53, "share_of_its_oxygens_on_Hf": 0.47}, "Th": {"effective_coordination_number": 5.54, "oxygen_bond_angstrom": 2.33, "share_of_its_oxygens_on_Si": 0.48, "share_of_its_oxygens_on_Hf": 0.61}}, "Si_O_Si_bridges": 40, "oxygens_on_one_Si": 17, "O_O_bonds": 0}, "structure_from_the_learned_potentials": {"cell_angstrom": [10.5, 10.5, 29.0], "elements": "O O O O Si O O Si O O O Si O O Si O O Si O O O O O O O O O O Si O Si O Si O O Si O Si O O O O Si O Si O O Si O O Si Si Si O O Si O O O O O Si Si O Si Si O Si Si Si O O O O O O O O O O Hf Hf Hf Hf Hf O Hf O O Hf Hf O O O O O O O O Hf O O O Hf Hf O Hf O O Hf Hf O Hf O O Hf O O O O O O Hf O O Hf Hf Hf O O Hf Hf Hf O Hf O O O O O O O O O O Mg O O Mg Th Mg O Th O O O Th O O O O O Th Mg", "tags": "01000010101100001000110010110110011101110110101010101000111111100011011021212121222121112212122222112212122111122221211112211211211122221111122111111111111111111111", "positions_angstrom": [[1.927, 1.31, 7.752], [6.162, 6.86, 11.904], [3.949, 4.829, 5.981], [0.362, 1.265, 5.632], [1.901, 1.433, 6.12], [4.692, 8.739, 5.497], [1.649, 5.827, 12.949], [2.369, 4.428, 6.111], [4.833, 8.908, 15.268], [0.579, 6.617, 7.555], [10.021, 6.556, 12.027], [2.959, 5.088, 12.369], [9.398, 4.539, 7.332], [5.057, 4.369, 8.182], [8.849, 8.543, 6.177], [2.846, 0.21, 5.605], [1.567, 9.352, 12.552], [0.757, 1.27, 8.869], [10.086, 7.746, 5.456], [2.122, 8.178, 5.976], [9.824, 0.324, 11.784], [7.879, 5.037, 12.719], [7.41, 8.107, 5.544], [7.438, 3.297, 8.558], [5.326, 2.375, 9.924], [5.612, 6.641, 6.791], [4.811, 7.922, 9.726], [4.482, 8.669, 12.367], [5.364, 5.053, 6.751], [0.035, 3.31, 12.279], [4.094, 10.228, 16.176], [6.166, 9.104, 7.615], [8.04, 3.655, 7.08], [1.761, 1.322, 12.308], [0.022, 5.202, 9.671], [9.756, 9.014, 9.033], [9.86, 1.13, 8.064], [0.617, 0.158, 12.736], [4.877, 1.046, 12.239], [0.944, 2.307, 10.026], [2.357, 2.89, 5.558], [8.51, 9.696, 9.798], [7.133, 5.618, 11.43], [6.804, 4.389, 6.27], [1.326, 2.731, 11.552], [1.598, 4.3, 7.567], [5.682, 6.316, 15.67], [5.981, 8.136, 6.308], [7.254, 0.992, 11.156], [1.528, 5.65, 5.356], [5.656, 1.066, 10.813], [9.491, 1.085, 6.477], [6.024, 3.672, 9.301], [8.904, 10.156, 6.025], [3.611, 9.394, 7.803], [0.962, 7.053, 6.038], [6.286, 2.775, 15.425], [10.356, 7.786, 9.927], [8.135, 6.197, 10.264], [0.581, 10.05, 9.194], [6.191, 4.616, 10.598], [8.353, 10.3, 11.295], [4.752, 7.495, 11.307], [8.875, 8.168, 7.751], [4.966, 9.235, 8.694], [0.256, 5.11, 8.07], [3.651, 6.262, 11.453], [9.709, 6.395, 10.461], [3.306, 9.262, 6.204], [2.779, 4.568, 15.058], [5.201, 10.404, 9.772], [8.444, 2.309, 6.257], [2.503, 6.632, 23.581], [2.392, 0.124, 19.913], [2.499, 1.382, 23.584], [5.576, 0.117, 16.908], [6.001, 9.072, 23.64], [4.051, 5.812, 17.869], [4.248, 1.422, 21.63], [1.15, 2.826, 17.672], [9.502, 5.261, 22.11], [4.251, 2.675, 23.214], [0.752, 7.924, 23.212], [8.0, 1.555, 19.464], [7.75, 7.925, 23.212], [6.092, 8.045, 19.951], [0.869, 6.586, 19.476], [9.544, 0.358, 20.057], [7.75, 1.425, 21.629], [0.751, 2.674, 23.213], [0.648, 1.628, 19.443], [2.502, 9.072, 23.644], [5.945, 5.464, 19.868], [0.753, 4.146, 21.824], [0.747, 1.423, 21.628], [2.502, 3.823, 23.642], [9.5, 6.629, 23.582], [7.748, 6.674, 21.627], [1.406, 3.712, 14.776], [1.918, 9.422, 18.19], [5.999, 6.631, 23.582], [9.501, 3.82, 23.635], [2.615, 5.451, 19.998], [2.504, 0.011, 22.115], [9.214, 7.06, 16.838], [6.001, 1.382, 23.584], [6.001, 5.261, 22.111], [2.588, 6.118, 15.489], [3.288, 0.567, 17.568], [7.597, 6.568, 19.538], [4.021, 1.428, 19.402], [7.751, 9.397, 21.824], [6.001, 0.011, 22.114], [9.502, 9.069, 23.635], [6.002, 3.823, 23.639], [6.389, 9.412, 18.403], [4.249, 6.672, 21.625], [9.39, 2.322, 16.047], [4.671, 8.313, 17.951], [2.428, 2.682, 19.787], [4.566, 3.123, 18.562], [4.251, 4.145, 21.824], [4.251, 7.923, 23.212], [9.76, 5.414, 15.829], [0.31, 7.918, 17.954], [7.752, 2.675, 23.212], [4.056, 7.232, 16.25], [7.586, 1.402, 16.219], [4.251, 9.395, 21.825], [9.538, 2.842, 19.261], [2.648, 4.133, 18.323], [4.338, 6.962, 19.553], [9.503, 0.01, 22.112], [0.755, 9.397, 21.825], [2.502, 5.26, 22.112], [7.751, 4.147, 21.823], [5.951, 0.438, 19.816], [2.73, 9.086, 16.369], [6.987, 0.262, 14.605], [9.489, 5.932, 20.009], [7.934, 0.233, 17.916], [9.501, 1.378, 23.585], [0.75, 6.672, 21.627], [3.472, 3.775, 16.306], [8.032, 5.508, 17.756], [1.213, 7.539, 12.129], [8.495, 7.966, 15.294], [3.689, 0.686, 14.862], [9.759, 3.972, 17.489], [6.746, 8.525, 14.048], [5.452, 1.548, 14.099], [7.23, 2.683, 17.913], [5.913, 4.331, 17.028], [2.562, 3.782, 11.474], [0.569, 0.326, 17.824], [0.271, 0.369, 14.281], [9.962, 4.885, 13.694], [2.474, 7.939, 19.486], [7.865, 9.159, 12.302], [7.886, 8.033, 18.14], [0.889, 5.222, 18.087], [3.743, 4.521, 13.698], [1.177, 1.593, 15.851], [3.433, 10.279, 12.844]]}, "structure_after_r2SCAN": {"cell_angstrom": [10.5, 10.5, 29.0], "elements": "O O O O Si O O Si O O O Si O O Si O O Si O O O O O O O O O O Si O Si O Si O O Si O Si O O O O Si O Si O O Si O O Si Si Si O O Si O O O O O Si Si O Si Si O Si Si Si O O O O O O O O O O Hf Hf Hf Hf Hf O Hf O O Hf Hf O O O O O O O O Hf O O O Hf Hf O Hf O O Hf Hf O Hf O O Hf O O O O O O Hf O O Hf Hf Hf O O Hf Hf Hf O Hf O O O O O O O O O O Mg O O Mg Th Mg O Th O O O Th O O O O O Th Mg", "tags": "01000010101100001000110010110110011101110110101010101000111111100011011021212121222121112212122222112212122111122221211112211211211122221111122111111111111111111111", "positions_angstrom": [[1.927, 1.31, 7.752], [6.104, 6.873, 11.833], [3.949, 4.829, 5.981], [0.362, 1.265, 5.632], [1.901, 1.433, 6.12], [4.692, 8.739, 5.497], [1.54, 5.975, 12.654], [2.369, 4.428, 6.111], [4.55, 9.242, 14.952], [0.579, 6.617, 7.555], [9.79, 6.641, 12.0], [2.853, 5.192, 12.167], [9.398, 4.539, 7.332], [5.057, 4.369, 8.182], [8.849, 8.543, 6.177], [2.846, 0.21, 5.605], [1.467, 9.445, 12.473], [0.757, 1.27, 8.869], [10.086, 7.746, 5.456], [2.122, 8.178, 5.976], [9.728, 0.381, 11.732], [7.754, 5.022, 12.687], [7.41, 8.107, 5.544], [7.438, 3.297, 8.558], [5.241, 2.35, 9.816], [5.612, 6.641, 6.791], [4.834, 7.891, 9.631], [4.372, 8.649, 12.231], [5.364, 5.053, 6.751], [-0.122, 3.408, 12.161], [3.887, 10.516, 15.979], [6.166, 9.104, 7.615], [8.04, 3.655, 7.08], [1.597, 1.447, 12.377], [-0.019, 5.243, 9.666], [9.731, 9.048, 9.016], [9.86, 1.13, 8.064], [0.496, 0.223, 12.718], [4.771, 1.051, 12.155], [0.902, 2.312, 10.01], [2.357, 2.89, 5.558], [8.482, 9.79, 9.705], [7.044, 5.604, 11.388], [6.804, 4.389, 6.27], [1.202, 2.806, 11.527], [1.598, 4.3, 7.567], [5.5, 6.702, 15.393], [5.981, 8.136, 6.308], [7.189, 1.09, 11.078], [1.528, 5.65, 5.356], [5.587, 1.09, 10.758], [9.491, 1.085, 6.477], [6.004, 3.647, 9.281], [8.904, 10.156, 6.025], [3.611, 9.394, 7.803], [0.962, 7.053, 6.038], [6.148, 3.048, 15.168], [10.284, 7.813, 9.948], [8.033, 6.151, 10.183], [0.584, 10.044, 9.189], [6.127, 4.542, 10.612], [8.268, 10.382, 11.201], [4.704, 7.472, 11.195], [8.875, 8.168, 7.751], [4.966, 9.235, 8.694], [0.256, 5.11, 8.07], [3.653, 6.22, 11.208], [9.592, 6.402, 10.424], [3.306, 9.262, 6.204], [2.654, 4.829, 14.849], [5.18, 10.378, 9.776], [8.444, 2.309, 6.257], [2.299, 7.012, 23.33], [2.178, 0.472, 19.676], [2.295, 1.763, 23.333], [5.379, 0.386, 16.66], [5.796, 9.452, 23.389], [3.882, 6.138, 17.612], [4.044, 1.802, 21.379], [1.009, 3.117, 17.416], [9.297, 5.641, 21.859], [4.047, 3.056, 22.963], [0.548, 8.304, 22.96], [7.813, 1.908, 19.199], [7.546, 8.305, 22.96], [5.883, 8.412, 19.707], [0.677, 6.906, 19.23], [9.346, 0.716, 19.805], [7.546, 1.805, 21.378], [0.547, 3.054, 22.961], [0.473, 1.957, 19.192], [2.297, 9.453, 23.392], [5.734, 5.826, 19.654], [0.548, 4.526, 21.572], [0.543, 1.804, 21.377], [2.297, 4.204, 23.39], [9.295, 7.009, 23.331], [7.544, 7.055, 21.376], [1.302, 3.947, 14.577], [1.704, 9.729, 17.978], [5.795, 7.011, 23.331], [9.297, 4.2, 23.384], [2.446, 5.797, 19.752], [2.299, 0.391, 21.864], [9.016, 7.341, 16.634], [5.796, 1.762, 23.333], [5.796, 5.641, 21.86], [2.417, 6.383, 15.234], [3.102, 0.865, 17.356], [7.376, 6.936, 19.291], [3.841, 1.764, 19.167], [7.546, 9.778, 21.573], [5.797, 0.391, 21.863], [9.297, 9.449, 23.384], [5.797, 4.203, 23.387], [6.209, 9.756, 18.162], [4.044, 7.052, 21.374], [9.28, 2.643, 15.682], [4.494, 8.634, 17.685], [2.255, 3.022, 19.554], [4.423, 3.436, 18.341], [4.046, 4.526, 21.573], [4.046, 8.303, 22.961], [9.578, 5.642, 15.728], [0.128, 8.227, 17.734], [7.547, 3.056, 22.961], [3.85, 7.546, 15.994], [7.493, 1.713, 15.931], [4.047, 9.776, 21.574], [9.372, 3.176, 18.99], [2.494, 4.453, 18.098], [4.141, 7.304, 19.297], [9.298, 0.391, 21.861], [0.55, 9.777, 21.574], [2.297, 5.641, 21.86], [7.546, 4.527, 21.572], [5.767, 0.797, 19.568], [2.518, 9.389, 16.166], [6.87, 0.485, 14.428], [9.279, 6.288, 19.732], [7.757, 0.584, 17.66], [9.297, 1.759, 23.333], [0.546, 7.052, 21.376], [3.345, 4.074, 16.111], [7.68, 5.901, 17.504], [0.969, 7.69, 11.928], [8.358, 8.163, 15.057], [3.468, 1.002, 14.7], [9.696, 4.226, 17.231], [6.553, 8.711, 13.891], [5.28, 1.753, 13.943], [7.113, 3.036, 17.62], [5.758, 4.631, 16.76], [2.459, 3.811, 11.401], [0.38, 0.646, 17.576], [0.098, 0.372, 14.257], [9.827, 4.961, 13.613], [2.287, 8.268, 19.261], [7.718, 9.215, 12.133], [7.722, 8.406, 17.912], [0.733, 5.518, 17.876], [3.643, 4.725, 13.533], [1.071, 1.814, 15.616], [3.358, 10.258, 12.831]]}, "run_times": ["melt and quench of 2 cells with the learned potential PET-MAD, 64 runs (164 atoms): 2,047 to 6,307 s each on 4 vCPUs (AMD EPYC, Intel Xeon).", "r²SCAN relaxation, 128 runs (164 atoms): 174 to 1,179 s each on 16 vCPUs (AMD EPYC, Intel Xeon).", "HSE06 single point, 4 runs (164 atoms): 700 to 747 s each on 16 vCPUs (AMD EPYC)."]}